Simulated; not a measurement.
{"formula": "Ti3GaH", "space_group": "Pm-3m", "property": "optical response and colour of a metal", "method": {"name": "r²SCAN", "program": "dft", "known_error": "In our tests on 21 metals, its reflectance near 633 nm missed the measured one by 4 percentage points in the median, but by 19 to 28 in copper, TiN and AuAl₂, and in an earlier test by 38 in VN."}, "notes": ["The spectrum is that of independent particles, without local fields or spin–orbit coupling. The free electrons' damping isn't calculated, but taken as 0.1 eV. The transitions between bands are smeared by 0.1 eV, and their lifetimes, which would smooth peaks and dips, are left out.", "A reflectance is a flat surface's at normal incidence, and the colour is that of its mirror reflection in daylight. They and ε are means over polarisations. The film is free-standing and has that mean ε, and the sunlight is AM1.5G. The sphere is far smaller than the wavelength, and a value for a range is a mean over photon energy. The dip is the lowest clear local minimum from 390 to 750 nm, and its place is only rough.", "The lowest plasmon is taken as the first energy at which ε₁ rises through zero with an ε₂ under 2, or under 5 if that zero is sharp. The strongest peak of energy loss can lie far higher."], "values": {"unscreened_plasma_energy_of_free_electrons_eV": 2.68, "lowest_plasmon_eV": 4.57, "interband_onset_eV": null, "width_of_clear_window_above_plasmon_eV": 0.0, "reflectance_percent": {"450 nm": 47, "550 nm": 52, "633 nm": 55, "650 nm": 56}, "permittivity_at_633_nm": {"ε1": -3.1, "ε2": 17}, "dip_in_reflectance": {"wavelength_nm": 440, "reflectance_percent": 46}, "interband_ε2": {"0.5 eV": 83, "0.75 eV": 62, "1 eV": 48, "1.25 eV": 38, "1.5 eV": 26, "2 eV": 17, "3 eV": 14, "5 eV": 7.3}, "plasmonic_quality_−ε1/ε2_at_633_nm": 0.18, "colour_CIELAB": {"L*": 78, "a*": -3, "b*": 4, "C*": 5}, "sunlight_absorbed_by_an_opaque_piece_percent": 40, "daylight_through_a_10_nm_film_percent": 25, "absorption_of_a_small_sphere_in_water_um2_per_um3": {"400 to 700 nm": 17, "700 to 1350 nm": 4.8}, "mean_interband_ε2_from_800_to_2500_nm": 49}, "structure": {"cell": {"a": 4.032}, "sites": [["Ti", "3c", 0, 0.5, 0.5], ["Ga", "1a", 0, 0, 0], ["H", "1b", 0.5, 0.5, 0.5]], "relaxed_in": "r²SCAN", "starting_structure": "a calculated one, made by putting other elements into a structure from the Materials Project or the Crystallography Open Database and relaxing it with the learned potential PET-OMat"}, "ground_state": {"method": "r²SCAN", "program": "dft", "energy_above_hull_meV_per_atom": 0, "magnetic_order": "none"}, "notes_on_the_results": {"notes": ["The mean ε₁ first rises through zero at 2.14 eV, but with an ε₂ of 17 that is too damped to count as a plasmon. The lowest zero that is sharp, or has little loss, is the plasmon at 4.57 eV.", "Up to 8 eV, the mean ε₂ of the transitions between bands has a local peak of 10 at 5.3 eV. It is already over 1 at 0.3 eV, the lowest energy that is looked at, so no onset is given. It is over 1 at the plasmon, so no clear window, in which it would stay under 1, opens there.", "Between 0.5 and 5 eV, a small sphere of it in water absorbs with its most prominent peak at 4.44 eV, where its cross-section for each volume is 79 μm² per μm³ and ε is −1.6 + 5.3i. The sphere's plasmon needs ε₁ near −3.5 and a small ε₂."]}, "run_times": {"this_property": ["r²SCAN single point with independent-particle optics (5 atoms, 11×11×11 k-mesh, 63 bands, k·p interpolation between the k-points): 31 s on 4 vCPUs (Intel Xeon)."]}}